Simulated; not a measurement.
{"material": "amorphous SiO₂/largely crystalline HfO₂ with an oxide layer of 50% Mo and 50% Pm", "family": "dipole layers between amorphous silica and largely crystalline hafnia", "design": {"dopant": "Mo", "codopant": "Pm", "share": 50}, "added_cations_1e14_per_cm2": {"Mo": 3.63, "Pm": 3.63}, "method": "Learned potentials made this structure. NEP89 quenched the two films, and PET-MAD relaxed them, and then, with every mass set to 25 u, melted the middle of the stack at 5000 K, held it at 3200 K for 4.5 ps, cooled it to 1400 K in 9 ps and then to 100 K, and relaxed it. r²SCAN in our DFT code at 500 eV (PAW, Γ point, dipole correction) then relaxed it for up to 12 steps, towards 0.12 eV/Å. Atoms tagged 0 stayed where the potentials put them, and those tagged 2 moved as one body. The undoped stacks' and crystalline oxides' values were calculated beforehand in our DFT code, with the same PAW files. A threshold shift is the vacuum step of a blank, which is the same stack with a layer of HfO₂, less this stack's. The learned potential is poor for open 4f shells, so it melted La in place of Pm, and only the DFT relaxation tells the two apart. There Pm is trivalent, with its 4f electrons held in the core, so their levels are left out of the gap.", "check_against_measurements": "This method missed its check: for six elements, differences between mean shifts were 0.32 V off, where 0.25 was allowed and predicting no change gives 0.44. That supports a large change's direction, and not its size. The other quantities are unchecked. No measured shift was compared for Mo. No measured shift was compared for Pm.", "limits": "There is no silicon channel, gate metal or fixed charge, and the layer was put at the interface by hand. The potentials have no explicit long-range electrostatics. PET-MAD's energies favour large dipoles more than r²SCAN's do, so it probably exaggerates differences between layers. The slab's free faces can set its gap. The melt's height is fixed by an assumed volume for each oxide, which the added thickness mostly repeats.", "note": "This is one small glass. Its step scatters from glass to glass by 0.6 to 1.2 V, depending on the layer, so only the mean of many is a prediction. A state's shares are as our DFT code divides it among the atoms, and another division would give other shares.", "caution": "Some of these results are doubtful; see the notes after them.", "zero_of_the_shifts": "The blank only adds HfO₂ to HfO₂, which should shift nothing, yet its vacuum step lies 0.26 ± 0.05 V from that of the stack with no layer, for an unknown cause. So the zero of these shifts is unsure by about that much, and those from the blank were mostly more negative than the measured ones.", "threshold_shift_of_all_cells_V": {"mean": -0.366, "standard_error": 0.074, "cells": 124, "mean_from_the_stack_with_no_layer": -0.095}, "r2SCAN": {"vacuum_step_hafnia_less_silica_eV": -0.182, "slab_gap_eV": 2.169, "highest_filled_state_shares": {"O": 0.94, "Si": 0.0, "Hf": 0.05, "Mo": 0.0, "Pm": 0.0}, "lowest_empty_state_shares": {"O": 0.39, "Si": 0.01, "Hf": 0.01, "Mo": 0.58, "Pm": 0.01}, "threshold_shift_V": -0.734, "largest_force_left_eV_per_angstrom": 0.96, "dopants": {"Mo": {"effective_coordination_number": 4.09, "oxygen_bond_angstrom": 1.786, "share_of_its_oxygens_on_Si": 0.12, "share_of_its_oxygens_on_Hf": 0.44}, "Pm": {"effective_coordination_number": 4.94, "oxygen_bond_angstrom": 2.324, "share_of_its_oxygens_on_Si": 0.41, "share_of_its_oxygens_on_Hf": 0.47}}, "Si_O_Si_bridges": 43, "oxygens_on_one_Si": 10, "O_O_bonds": 0}, "structure_from_the_learned_potentials": {"cell_angstrom": [10.5, 10.5, 31.0], "elements": "O O O O O O O O O O Si O O Si O Si O Si Si Si O O Si O Si Si O O O O O O O O O Si Si Si Si O O O O Si Si Si Si O O O O O O Si O Si Si Si O Si Si O O O Si O O O O O O O O O Hf O O Hf O O O O Hf Hf O Hf Hf O O O O O O O Hf Hf Hf O O O Hf O O O O Hf O O O O O Hf Hf O O O O Hf O O O Hf Hf O O Hf Hf O O O Hf O Hf O O Hf Hf O Hf O Hf O O O O O O Mo Mo O O O Pm O Mo O O Pm O O O O O O O Pm O Pm Mo O", "tags": "11111101011001100110110011000111111010000000110010101101010001010100000021221212222211112112111112211221111222121222221121212211222221111121221111111111111111111111111111", "positions_angstrom": [[1.776, 5.1, 12.363], [3.418, 6.783, 13.52], [9.512, 10.028, 11.147], [1.308, 0.548, 10.405], [9.811, 5.074, 11.43], [10.2, 4.049, 13.773], [4.453, 9.65, 7.121], [4.887, 10.137, 17.176], [8.537, 1.467, 6.673], [8.271, 7.132, 10.656], [3.305, 5.659, 12.35], [7.376, 3.233, 5.36], [0.946, 4.693, 7.362], [4.01, 2.789, 12.605], [5.812, 0.124, 10.952], [6.876, 3.673, 9.283], [5.668, 2.308, 6.885], [6.115, 0.748, 12.427], [1.689, 2.124, 10.653], [7.638, 4.477, 6.401], [7.564, 4.609, 10.396], [6.983, 2.121, 9.767], [7.037, 1.801, 6.145], [3.736, 7.984, 9.18], [5.944, 4.953, 16.037], [10.444, 10.307, 9.874], [4.227, 7.091, 6.774], [0.634, 2.072, 6.953], [2.06, 8.692, 7.255], [7.452, 8.808, 12.41], [4.251, 4.394, 12.724], [3.721, 6.05, 10.824], [7.768, 0.887, 12.593], [0.632, 2.784, 11.695], [7.17, 6.127, 12.802], [10.15, 5.696, 7.385], [7.111, 7.358, 11.802], [1.544, 3.213, 7.691], [5.978, 0.838, 9.532], [6.539, 0.26, 5.768], [0.088, 8.867, 9.087], [5.784, 6.479, 8.75], [7.687, 3.846, 7.899], [4.573, 2.698, 8.011], [3.666, 6.715, 15.17], [4.744, 6.981, 9.951], [0.469, 8.68, 7.505], [9.09, 5.178, 6.26], [5.692, 7.613, 11.073], [5.279, 3.87, 8.925], [3.453, 8.139, 15.926], [10.352, 9.984, 6.729], [3.178, 2.344, 11.262], [8.536, 9.959, 12.398], [9.738, 0.863, 8.86], [0.393, 4.263, 12.351], [5.798, 6.813, 7.143], [8.839, 5.685, 10.304], [4.536, 1.378, 8.967], [9.944, 0.983, 7.259], [3.575, 8.362, 7.591], [2.72, 5.563, 15.844], [6.461, 5.6, 6.314], [3.279, 2.229, 13.899], [6.073, 9.755, 6.984], [5.596, 2.314, 12.428], [9.519, 5.755, 8.879], [6.605, 8.215, 6.832], [3.15, 3.108, 7.35], [6.627, 10.364, 8.4], [1.504, 2.949, 9.279], [10.481, 7.232, 6.988], [4.603, 1.345, 23.823], [2.762, 6.936, 18.552], [1.101, 8.066, 25.212], [1.098, 9.32, 23.629], [6.759, 4.017, 15.031], [6.35, 5.481, 24.112], [0.237, 1.321, 14.68], [1.103, 6.594, 23.825], [6.349, 4.106, 25.582], [8.097, 9.322, 23.63], [9.85, 5.483, 24.112], [4.603, 2.814, 25.214], [4.574, 9.499, 19.833], [2.22, 6.607, 20.515], [8.084, 2.691, 21.606], [9.818, 5.482, 22.064], [8.1, 6.597, 23.822], [5.902, 2.851, 21.477], [4.158, 6.934, 21.045], [1.104, 4.068, 23.632], [1.239, 4.91, 20.01], [7.397, 9.103, 19.196], [4.888, 8.659, 21.611], [1.103, 10.255, 21.206], [1.26, 3.607, 21.477], [2.852, 1.666, 25.64], [2.85, 4.107, 25.591], [3.031, 0.059, 22.0], [8.23, 6.356, 21.361], [9.846, 1.668, 25.64], [2.852, 6.918, 25.64], [7.903, 1.097, 20.432], [8.176, 4.186, 20.22], [3.363, 5.04, 17.912], [7.886, 8.094, 16.678], [6.35, 9.358, 25.588], [8.101, 1.35, 23.814], [4.601, 6.596, 23.821], [2.696, 5.282, 22.064], [9.848, 0.232, 24.113], [4.655, 4.613, 21.484], [6.349, 6.915, 25.639], [9.85, 6.918, 25.638], [4.607, 9.321, 23.627], [4.598, 4.069, 23.631], [2.85, 0.232, 24.112], [1.626, 8.423, 20.803], [6.728, 8.026, 21.594], [1.1, 1.344, 23.829], [4.466, 1.42, 21.298], [4.602, 8.066, 25.212], [6.076, 0.063, 21.969], [2.851, 9.359, 25.581], [8.101, 2.816, 25.208], [2.499, 1.602, 18.407], [4.313, 4.693, 19.576], [8.101, 4.074, 23.626], [6.355, 1.665, 25.637], [8.1, 8.066, 25.213], [9.849, 4.109, 25.584], [6.353, 0.229, 24.112], [6.432, 5.445, 22.023], [9.999, 2.736, 21.763], [8.098, 9.616, 21.313], [3.679, 8.793, 18.122], [7.064, 5.538, 17.146], [1.101, 2.817, 25.217], [2.159, 3.537, 17.771], [2.852, 5.479, 24.117], [9.846, 9.359, 25.585], [8.05, 6.392, 19.213], [1.513, 1.552, 20.241], [4.319, 1.643, 19.304], [2.635, 1.424, 16.364], [8.617, 0.212, 17.307], [8.121, 4.43, 18.361], [7.155, 7.649, 18.138], [1.811, 9.665, 13.828], [9.66, 4.34, 17.679], [5.402, 7.459, 18.018], [1.721, 3.292, 15.431], [4.831, 4.166, 16.876], [0.366, 10.118, 14.63], [3.239, 2.921, 21.65], [5.497, 10.43, 13.598], [3.887, 10.455, 15.102], [0.349, 9.427, 16.308], [9.426, 9.54, 13.704], [9.813, 0.025, 22.061], [10.164, 9.972, 19.509], [2.1, 10.056, 18.278], [9.21, 8.032, 21.106], [0.322, 1.62, 17.732], [7.73, 3.997, 13.131], [5.231, 6.238, 15.334], [6.408, 0.757, 18.483], [10.244, 10.495, 17.844], [7.34, 2.937, 17.936]]}, "structure_after_r2SCAN": {"cell_angstrom": [10.5, 10.5, 31.0], "elements": "O O O O O O O O O O Si O O Si O Si O Si Si Si O O Si O Si Si O O O O O O O O O Si Si Si Si O O O O Si Si Si Si O O O O O O Si O Si Si Si O Si Si O O O Si O O O O O O O O O Hf O O Hf O O O O Hf Hf O Hf Hf O O O O O O O Hf Hf Hf O O O Hf O O O O Hf O O O O O Hf Hf O O O O Hf O O O Hf Hf O O Hf Hf O O O Hf O Hf O O Hf Hf O Hf O Hf O O O O O O Mo Mo O O O Pm O Mo O O Pm O O O O O O O Pm O Pm Mo O", "tags": "11111101011001100110110011000111111010000000110010101101010001010100000021221212222211112112111112211221111222121222221121212211222221111121221111111111111111111111111111", "positions_angstrom": [[1.73, 5.118, 12.055], [3.272, 6.718, 13.421], [9.384, 10.034, 11.117], [1.241, 0.537, 10.432], [9.699, 5.08, 11.449], [10.292, 4.189, 13.764], [4.453, 9.65, 7.121], [4.41, 9.946, 17.152], [8.537, 1.467, 6.673], [8.24, 7.156, 10.648], [3.264, 5.6, 12.255], [7.376, 3.233, 5.36], [0.946, 4.693, 7.362], [3.945, 2.697, 12.675], [5.811, 0.103, 10.94], [6.876, 3.673, 9.283], [5.668, 2.308, 6.885], [6.038, 0.687, 12.453], [1.621, 2.108, 10.667], [7.638, 4.477, 6.401], [7.526, 4.626, 10.389], [6.985, 2.122, 9.758], [7.037, 1.801, 6.145], [3.736, 7.984, 9.18], [5.674, 4.745, 15.917], [10.381, 10.291, 9.899], [4.227, 7.091, 6.774], [0.634, 2.072, 6.953], [2.06, 8.692, 7.255], [7.552, 8.744, 12.567], [4.095, 4.311, 12.767], [3.84, 5.994, 10.792], [7.672, 0.844, 12.658], [0.535, 2.802, 11.665], [7.119, 6.091, 12.768], [10.15, 5.696, 7.385], [7.117, 7.385, 11.835], [1.544, 3.213, 7.691], [5.978, 0.838, 9.532], [6.539, 0.26, 5.768], [0.088, 8.867, 9.087], [5.784, 6.479, 8.75], [7.687, 3.846, 7.899], [4.573, 2.698, 8.011], [3.419, 6.532, 15.061], [4.784, 7.019, 9.96], [0.469, 8.68, 7.505], [9.09, 5.178, 6.26], [5.72, 7.696, 11.072], [5.279, 3.87, 8.925], [3.164, 7.956, 15.807], [10.352, 9.984, 6.729], [3.084, 2.267, 11.344], [8.572, 9.973, 12.507], [9.738, 0.863, 8.86], [0.368, 4.31, 12.271], [5.798, 6.813, 7.143], [8.786, 5.71, 10.289], [4.536, 1.378, 8.967], [9.944, 0.983, 7.259], [3.575, 8.362, 7.591], [2.457, 5.341, 15.644], [6.461, 5.6, 6.314], [3.246, 2.128, 14.005], [6.073, 9.755, 6.984], [5.523, 2.261, 12.456], [9.519, 5.755, 8.879], [6.605, 8.215, 6.832], [3.15, 3.108, 7.35], [6.627, 10.364, 8.4], [1.504, 2.949, 9.279], [10.481, 7.232, 6.988], [3.903, 0.934, 23.818], [2.333, 6.523, 18.421], [0.401, 7.656, 25.208], [0.398, 8.909, 23.625], [6.612, 3.927, 14.911], [5.65, 5.071, 24.108], [-0.138, 1.625, 14.429], [0.403, 6.184, 23.82], [5.649, 3.696, 25.578], [7.397, 8.911, 23.625], [9.15, 5.073, 24.108], [3.903, 2.404, 25.21], [4.002, 9.077, 19.799], [1.648, 6.18, 20.347], [7.411, 2.365, 21.673], [9.137, 5.064, 22.058], [7.4, 6.187, 23.818], [5.193, 2.436, 21.446], [3.553, 6.476, 20.999], [0.404, 3.658, 23.628], [0.611, 4.485, 19.94], [6.752, 8.813, 19.249], [4.191, 8.244, 21.595], [0.408, 9.779, 21.129], [0.56, 3.287, 21.49], [2.152, 1.256, 25.635], [2.15, 3.697, 25.586], [2.319, -0.374, 21.972], [7.552, 5.992, 21.406], [9.146, 1.258, 25.635], [2.153, 6.508, 25.636], [7.228, 0.738, 20.52], [7.476, 3.849, 20.267], [3.049, 4.668, 17.753], [7.543, 7.816, 16.812], [5.65, 8.948, 25.583], [7.401, 0.939, 23.809], [3.901, 6.186, 23.816], [2.002, 4.926, 22.025], [9.148, -0.178, 24.109], [3.977, 4.216, 21.461], [5.649, 6.505, 25.635], [9.151, 6.507, 25.634], [3.907, 8.91, 23.623], [3.898, 3.659, 23.627], [2.15, -0.178, 24.108], [0.999, 7.951, 20.742], [6.028, 7.623, 21.627], [0.4, 0.934, 23.825], [3.734, 1.027, 21.3], [3.902, 7.655, 25.208], [5.352, -0.345, 21.963], [2.151, 8.948, 25.577], [7.401, 2.406, 25.204], [1.794, 1.183, 18.393], [3.761, 4.261, 19.504], [7.401, 3.663, 23.622], [5.655, 1.254, 25.632], [7.4, 7.656, 25.209], [9.149, 3.699, 25.579], [5.653, -0.181, 24.107], [5.748, 5.016, 22.028], [9.328, 2.333, 21.735], [7.391, 9.246, 21.374], [3.236, 8.47, 18.008], [6.675, 5.261, 17.146], [0.401, 2.407, 25.212], [1.892, 3.1, 17.457], [2.152, 5.069, 24.112], [9.146, 8.949, 25.58], [7.498, 6.057, 19.268], [0.888, 1.093, 20.166], [3.628, 1.245, 19.297], [1.694, 0.778, 16.019], [7.748, 0.038, 17.321], [7.537, 4.075, 18.414], [6.677, 7.347, 18.19], [1.697, 9.852, 13.82], [9.1, 3.903, 17.827], [4.944, 7.11, 17.913], [1.502, 3.124, 15.195], [4.527, 3.89, 16.655], [0.422, 10.494, 14.833], [2.518, 2.545, 21.624], [5.311, 10.351, 13.562], [3.698, 10.219, 15.035], [-0.241, 9.454, 16.258], [9.581, 9.774, 13.727], [9.163, -0.38, 22.035], [9.585, 9.52, 19.345], [1.706, 9.704, 18.236], [8.522, 7.672, 21.159], [-0.353, 1.273, 17.803], [7.786, 4.064, 13.163], [4.978, 6.057, 15.262], [5.793, 0.496, 18.649], [9.393, 10.212, 17.738], [6.693, 2.606, 17.989]]}, "notes_on_the_results": {"known_limit": "Where our DFT code holds a lanthanide's 4f shell in the core, it uses pslibrary's PAW files with an added f projector. That projector was set by agreement with VASP, so a repeat in VASP isn't wholly independent. "}, "run_times": ["melt and quench of 2 cells with the learned potential PET-MAD, 64 runs (170 atoms): 2,472 to 7,018 s each on 4 vCPUs (AMD EPYC, Intel Xeon).", "r²SCAN relaxation in our DFT code, 126 runs (170 atoms): 130 to 1,284 s each on 16 vCPUs (AMD EPYC, Intel Xeon).", "HSE06 single point in our DFT code, 4 runs (170 atoms): 498 to 1,972 s each on 16 vCPUs (AMD EPYC, Intel Xeon)."]}